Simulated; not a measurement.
{"formula": "MnF2", "space_group": "P4_2/mnm", "property": "sound speeds, the Debye temperature, and rough estimates of the thermal conductivity", "method": {"name": "Christoffel's equation for sound, starting from the crystal as relaxed in vdW-DF-cx", "program": "VASP 6.6.1", "run_in": "vdW-DF-cx", "by_quantity": ["Debye temperature, longitudinal speed of sound, transverse speed of sound: vdW-DF-cx, from the elastic constants"], "in_general": "The elastic constants, from strained cells in the ground state's own method, give the speeds and the Debye temperature. Cahill's model gives the conductivity of a glass, and Slack's formula a rough one for the crystal, with no scattering calculated and the anharmonicity guessed from Poisson's ratio. In our test on 51 measured crystals, with r²SCAN's elastic constants, Slack's was typically off by a factor of 2.6, either way. The ground state's own program gives the stresses. Our own scripts fit the elastic constants to them, and apply the published formulas."}, "structure": {"cell": {"a": 4.882, "c": 3.3}, "sites": [["Mn", "2a", 0, 0, 0], ["F", "4f", 0.3036, 0.3036, 0]], "relaxed_in": "vdW-DF-cx", "starting_structure": "a measured one from the Crystallography Open Database"}, "values": {"longitudinal_sound_speed_of_a_polycrystal_in_km/s": 5.63, "shear_sound_speed_of_a_polycrystal_in_km/s": 2.62, "Debye_mean_of_the_sound_speeds_in_km/s": 2.87, "highest_sound_speed_in_any_direction_in_km/s": 6.3, "lowest_sound_speed_in_any_direction_in_km/s": 1.58, "acoustic_impedance_of_a_polycrystal_in_MRayl": 22.1, "Debye_temperature_from_the_elastic_constants_in_K": 362, "least_lattice_thermal_conductivity_at_300_K_by_Cahill's_model_in_W/(m_K)": 0.95, "lattice_thermal_conductivity_at_300_K_by_Slack's_formula_in_W/(m_K)": 2.1}, "notes_on_the_results": {"notes": ["Sound, from the elastic constants by VASP's vdW-DF-cx: in a polycrystal 5.63 km/s lengthwise and 2.62 in shear, from a bulk modulus of 88.6 GPa, a shear modulus of 27.0 GPa and a density of 3.92 g/cm³. Its acoustic impedance is 22.1 MRayl.", "The three waves' speeds in km/s are 5.05, 4.08 and 2.57 along a; 6.26, 2.57 and 2.57 along c. Over all directions they range from 1.58 to 6.30.", "Debye temperature: 362 K, from a mean speed of 2.87 km/s, which is over the single crystal's directions and weights the slowest waves most.", "Cahill's model gives 0.95 W/(m K) at 300 K for the conductivity that its lattice would have as a glass, which is roughly the least that it could have.", "Slack's formula gives 2.1 W/(m K) at 300 K, for 6 atoms in the primitive cell and a Grüneisen parameter of 2.23, which is only guessed from Poisson's ratio, 0.36. No scattering of phonons was calculated."]}, "run_times": {"this_calculation": ["The learned potential PET-OMat, finite-difference Hessian to precondition DFT's relaxation, 5 runs (6 atoms): 9 to 10 s each on 4 vCPUs (AMD EPYC), summing to 46 s.", "VASP, vdW-DF-cx relaxation in a fixed cell for the elastic constants, 5 runs (6 atoms, 216 k-points, spin-polarised, 3 steps): 2.1 to 4.4 min each on 16 vCPUs (AMD EPYC), summing to 15 min.", "Together these used 4.1 vCPU-hours."]}}